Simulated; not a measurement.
{"formula": "CsH2PO4", "space_group": "P2_1/m", "property": "a first look at the mean thermal expansion and, from orthorhombic up, each axis's", "method": {"name": "quasi-harmonic phonons in a learned potential, starting from the crystal as relaxed in r²SCAN", "program": "the learned potential PET-OMat", "settings": {"potential": "PET-OMat"}, "in_general": "The potential, not DFT, relaxes the crystal, whose phonons are calculated with it pulled and pushed. Grüneisen's relation gives the expansion, at the volume of 0 K. A potential's phonons can change erratically with strain. Which axis expands most is often wrong. The potential gives the forces and stresses. Our own scripts relax the crystal and take its compliance and force constants by finite differences, phonopy interpolates those, and the scripts sum over the modes.", "caveats": ["In the real crystal, the H of each of the shortest hydrogen bonds lies in one of two places at random. Here it lies midway between them."]}, "caution": "Some of these results are doubtful; see the notes after them.", "structure": {"cell": {"a": 4.916, "b": 6.296, "c": 7.907, "beta": 108.39}, "sites": [["Cs", "2e", 0.4717, 0.25, 0.7341], ["H", "2a", 0, 0, 0], ["H", "2e", 0.676, 0.25, 0.3502], ["P", "2e", 0.028, 0.25, 0.2325], ["O", "2e", 0.3477, 0.25, 0.3191], ["O", "2e", 0.8908, 0.25, 0.3885], ["O", "4f", 0.0851, 0.5486, 0.8792]], "relaxed_in": "r²SCAN", "starting_structure": "a calculated one from the Materials Project"}, "values": {"mean_linear_thermal_expansion_at_300_K_by_a_learned_potential_in_10⁻⁶/K": null, "mean_linear_thermal_expansion_from_300_to_1000_K_by_a_learned_potential_in_10⁻⁶/K": null, "mean_Grüneisen_parameter_at_300_K_by_a_learned_potential": null, "thermal_pressure_coefficient_at_300_K_by_a_learned_potential_in_MPa/K": null, "Reuss_bulk_modulus_at_300_K_by_a_learned_potential_in_GPa": null, "heat_capacity_at_constant_pressure_at_300_K_by_a_learned_potential_in_J/(K·mol_of_atoms)": null, "thermal_expansion_along_a_at_300_K_by_a_learned_potential_in_10⁻⁶/K": null, "thermal_expansion_along_b_at_300_K_by_a_learned_potential_in_10⁻⁶/K": null, "thermal_expansion_along_c_at_300_K_by_a_learned_potential_in_10⁻⁶/K": null}, "notes_on_the_results": {"notes": ["Thermal expansion, quasi-harmonic to first order, in the learned potential PET-OMat, which learned PBE: not settled, since on a structure that the potential relaxed and DFT didn't, the crystal's phonons, averaged over its pulls and pushes, have an imaginary mode of 584i cm⁻¹ at q = (0.04, 0.05, −0.49), which has 65% of its kinetic energy on H. It may be unstable, or turn so under a slight strain, but a potential can also invent such a mode. Here q is in the reciprocal axes of the conventional cell."]}, "run_times": {"this_calculation": ["The learned potential PET-OMat, relaxation (16 atoms): 15 s on 4 vCPUs (Intel Xeon).", "The learned potential PET-OMat, relaxation, and quasi-harmonic phonons in supercells (16-atom unit cell): 1.7 min on 4 vCPUs (Intel Xeon).", "Together these used 7.8 vCPU-minutes."]}}